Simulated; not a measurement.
{"formula": "Cr4RuRh", "space_group": "F-43m", "property": "electric field gradients and quadrupole couplings", "method": {"name": "r²SCAN", "program": "dft", "known_error": "In our tests on 74 crystals, none a known magnet or with a U, 83 quadrupole couplings lay typically 10% from the measured ones, but small ones can be far off, and in four salts with nearly degenerate d orbitals Fe's Mössbauer splittings were mostly 1.6 to 3 times too large."}, "notes": ["The gradients are for atoms at rest. Vzz is the tensor's principal value of largest size. A coupling is the size of eQVzz/h, for the isotope's tabulated quadrupole moment Q (Stone, IAEA, INDC(NDS)-0833, 2021).", "The gradients are those of the magnetic state, whose order, uneven filling of the orbitals or slight distortion can give a site a gradient or an asymmetry that the structure's symmetry forbids. Where it makes a site's atoms differ, the largest is given. An NQR line leaves out the hyperfine field of that order, which would split it.", "The remaining notes are on the crystal's structure and ground state.", "r²SCAN puts the magnetic metals Cr, Fe and Co too low in energy beside many of their compounds, so one that has been made can seem unstable, most of all where that element is among its competing phases."], "caution": "Some of these results are doubtful; see the notes after them.", "structure": {"cell": {"a": 6.626}, "sites": [["Cr", "16e", 0.6253, 0.6253, 0.6253], ["Ru", "4a", 0, 0, 0], ["Rh", "4c", 0.25, 0.25, 0.25]], "relaxed_in": "r²SCAN", "starting_structure": "a calculated one from the Alexandria database"}, "values": {"sites": {"Cr": {"Vzz_1e21_V_per_m2": -4.74, "asymmetry": 0.01, "Vzz_axis": "along ⟨111⟩", "isotope": "53Cr", "quadrupole_coupling_size_MHz": 17.2, "highest_NQR_line_MHz": 8.59}, "Ru": {"Vzz_1e21_V_per_m2": -0.01}, "Rh": {"Vzz_1e21_V_per_m2": 0.01}}}, "ground_state": {"method": "r²SCAN", "program": "dft", "energy_above_hull_meV_per_atom": 224, "magnetic_order": "antiferromagnetic", "kind_of_order_is_decided_in_this_method": false}, "notes_on_the_results": {"notes": ["Among the atoms of Cr, Vzz lies along 4 different directions.", "By Löwdin's projections, Cr's d orbitals hold 5.21 electrons, and dxy + dx²−y² − (dxz + dyz)/2 − dz² is −0.31, with z along the axis of Vzz. These counts move charge from anions to cations, so they compare only between sites with like neighbours, and to about 0.03 electron. A positive imbalance makes Vzz more positive, but uneven p orbitals, which aren't counted, often outweigh it.", "At Ru and Rh, a coarser mesh of k-points may change the gradient by up to a quarter, or by 0.04 × 10²¹ V/m² where it is small.", "At Ru the asymmetry comes out as 0.00, and 101Ru's coupling and highest NQR line as 0.124 and 0.037 MHz. Only Vzz is given as a value, and it shows only that the gradient is near zero, since in a metal so small a one may be mostly the k-mesh's noise.", "At Rh the asymmetry comes out as 0.00. Only Vzz is given as a value, and it shows only that the gradient is near zero, since in a metal so small a one may be mostly the k-mesh's noise.", "The remaining notes are on the crystal's structure and ground state.", "The magnetic order is undecided, since the lowest states are too close to rank with confidence. DFT often gives a metal weak moments that the real one lacks, so this one's may not be real."]}, "run_times": {"this_property": ["r²SCAN single point with electric field gradients, 2 runs (6 atoms, spin-polarised): 1.9 min (14×14×14 k-mesh) and 4.0 min (5,488 k-points) on 16 vCPUs (Intel Xeon).", "r²SCAN single point (6 atoms, 11×11×11 k-mesh, spin-polarised): 54 s on 16 vCPUs (AMD EPYC).", "Together these used 1.8 vCPU-hours."]}}